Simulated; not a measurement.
{"formula": "SrCo2Zn9", "space_group": "I4_1/amd", "property": "orbital make-up of the electronic states", "method": {"name": "r²SCAN, with Löwdin's projections of the states", "program": "our DFT code", "known_error": "In our tests on 61 crystals, our DFT code and VASP agreed within 0.05 eV on a centre and 1 point on a share nine times in ten, but another choice of orbitals often changes a share by 10 to 60% of itself, and typically moves a centre by 0.1 eV, or by 0.3 for an early metal's d and 0.7 for a metal's p."}, "notes": ["Our DFT code projects the states on free atoms' orbitals, made orthogonal by Löwdin's method, and our own script averages over energy, so counts and shares are approximate.", "A shell's centre is the mean energy of the middle 80% of its filled states, over all its element's atoms, and its marks are the means around their 10% and 90% points. Its count includes its share of the bonds, so a formally empty shell has one too.", "In our tests against measurement (in arXiv:1505.05245 and arXiv:2007.11150), r²SCAN put the d states of Zn and Cd 1.6 to 3.2 eV too high.", "Energies are from the Fermi level, and states are counted down to −12 eV, or −17 for Zn 3d. A shell may have gaps between its marks, so its centre is a mean and needn't be a level. Weight in a distant band can pull a mark far out, and the centre too.", "Densities of states are of both spins, and are converged to about 5%, except beside narrow peaks and in dips. Those at the Fermi level are averaged over about 0.1 eV, so beside a steep edge they take in its tail.", "The empty d shell of Sr is projected on for the shares, and not for the counts.", "The d shell of Sr is wide enough to take in part of the neighbours' states, so its weight at the Fermi level can be too high.", "The remaining notes are on the crystal's structure and ground state.", "r²SCAN puts the magnetic metals Cr, Fe and Co too low in energy beside many of their compounds, so one that has been made can seem unstable, most of all where that element is among its competing phases.", "r²SCAN can give a metal moments that are too large, or that the real one lacks, and can choose the wrong order."], "caution": "Some of these results are doubtful; see the notes after them.", "values": {"filled_shells": {"Co 3d": {"electrons_per_atom": 8.1, "centre_eV": -2.0, "lower_mark_eV": -3.6, "upper_mark_eV": -0.7}, "Zn 3d": {"electrons_per_atom": 10.0, "centre_eV": -7.5, "lower_mark_eV": -8.1, "upper_mark_eV": -7.0}}, "states_at_the_fermi_level_per_eV_per_atom": 0.44, "mean_states_per_eV_per_atom_in_ranges_from_the_fermi_level": {"−1.5 to 0 eV": 0.59, "−0.3 to 0 eV": 0.43, "0 to 0.3 eV": 0.48, "0 to 1.5 eV": 0.36}, "shares_at_the_fermi_level_percent": {"Co 3d": 39, "Sr 4d": 11, "Zn 3d": 2, "the rest": 48}, "states_at_the_fermi_level_per_eV_per_atom_of_its_element": {"Sr 4d": 0.6, "Co 3d": 1.03, "Zn 3d": 0.01}}, "structure": {"origin_choice": 2, "cell": {"a": 10.456, "c": 6.761}, "sites": [["Sr", "4a", 0, 0.75, 0.125], ["Co", "8d", 0, 0, 0.5], ["Zn", "4b", 0, 0.25, 0.375], ["Zn", "32i", 0.123, 0.0435, 0.1934]], "relaxed_in": "r²SCAN", "starting_structure": "a calculated one from the Alexandria database"}, "ground_state": {"method": "r²SCAN", "program": "our DFT code", "energy_above_hull_meV_per_atom": 65, "magnetic_order": "antiferromagnetic"}, "notes_on_the_results": {"notes": ["Within 1.5 eV of the Fermi level the density of states, per eV and atom and averaged over about 0.1 eV, is highest (0.99) at −1.05 eV. Within 1.5 eV of the Fermi level it is lowest (0.18) at the upper end of that range.", "The rest of the states lies in shells that aren't named, such as most elements' outer s, or in no orbital, as between the atoms. At the Fermi level it is so large that the named shells are a poor description. Most metals' empty p shells aren't projected on, so their neighbours' counts and shares take in part of that weight."]}, "run_times": {"this_property": ["Our DFT code, r²SCAN single point with density of states, 2 runs (24 atoms, 6×6×6 k-mesh, 12×12×12 k-mesh for the density of states, spin-polarised): 8.6 to 8.9 min each on 16 vCPUs (Intel Xeon).", "Of these, the runs added for the analysis of the shells (methods run: r²SCAN) used 2.3 vCPU-hours.", "Of these, the runs added for the analysis of the Fermi level (methods run: r²SCAN) used 2.4 vCPU-hours.", "A calculation may also rest on runs that weren't added for it."]}}